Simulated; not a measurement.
{"formula": "C11H9F2N5OS", "space_group": "P-1", "property": "band gap", "method": {"name": "HSE06, without phonons or spin–orbit coupling, but for the values that name the coupling", "program": "dft", "known_error": ""}, "notes": ["Coordinates of k are in the reciprocal axes of the conventional cell."], "structure": {"cell": {"a": 7.837, "b": 8.25, "c": 9.718, "alpha": 103.53, "beta": 98.15, "gamma": 100}, "sites": [["C", "2i", 0.0129, 0.0859, 0.2527], ["C", "2i", 0.0614, 0.0856, 0.7427], ["C", "2i", 0.0777, 0.75, 0.9208], ["C", "2i", 0.1933, 0.642, 0.4966], ["C", "2i", 0.2086, 0.1504, 0.861], ["C", "2i", 0.239, 0.818, 0.5158], ["C", "2i", 0.2945, 0.5637, 0.5786], ["C", "2i", 0.3269, 0.3205, 0.8995], ["C", "2i", 0.3852, 0.9125, 0.6209], ["C", "2i", 0.4391, 0.6643, 0.6803], ["C", "2i", 0.486, 0.8401, 0.7072], ["H", "2i", 0.0839, 0.4839, 0.1154], ["H", "2i", 0.0802, 0.5683, 0.4153], ["H", "2i", 0.1443, 0.3595, 0.2311], ["H", "2i", 0.2027, 0.0284, 0.4378], ["H", "2i", 0.2528, 0.4216, 0.9211], ["H", "2i", 0.2631, 0.4267, 0.5625], ["H", "2i", 0.3919, 0.3368, 0.8101], ["H", "2i", 0.4271, 0.3353, 0.9937], ["H", "2i", 0.4047, 0.0827, 0.2087], ["O", "2i", 0.1401, 0.1905, 0.3357], ["N", "2i", 0.003, 0.8272, 0.3417], ["N", "2i", 0.0566, 0.3774, 0.1516], ["N", "2i", 0.0928, 0.893, 0.8669], ["N", "2i", 0.1489, 0.904, 0.4329], ["N", "2i", 0.2258, 0.0391, 0.9349], ["S", "2i", 0.2203, 0.7442, 0.0638], ["F", "2i", 0.4294, 0.0818, 0.6345], ["F", "2i", 0.4583, 0.4129, 0.2447]], "relaxed_in": "r²SCAN+rVV10", "starting_structure": "a measured one from the Crystallography Open Database"}, "values": {"band_gap_eV": 2.57, "gap_type": "direct", "valence_top_at": "zone-boundary point k = (0, 0, 0.5)", "conduction_bottom_at": "zone-boundary point k = (0, 0, 0.5)", "least_direct_gap_eV": 2.57, "band_gap_with_spin_orbit_eV": 2.57}, "ground_state": {"method": "r²SCAN+rVV10", "program": "dft", "energy_above_hull_meV_per_atom": 320, "band_gap_eV": 1.83, "magnetic_order": "none"}, "notes_on_the_results": {"notes": ["The valence bands are as high at the zone-boundary point k = (0, 0.5, −0.5), to within 0.01 eV.", "The conduction bands are as low at the zone-boundary point k = (0.5, 0, −0.5), to within 0.01 eV.", "Spin–orbit coupling doesn't change the gap in r²SCAN on this structure, and so is taken not to change HSE06's."]}, "run_times": {"this_property": ["HSE06 single point with band energies (58 atoms, 18 k-points, bands at 8 k-points): 46 s on 32 vCPUs (Intel Xeon).", "r²SCAN single point, 2 runs (58 atoms): 11 s (18 k-points) and 34 s (80 k-points) on 16 vCPUs (Intel Xeon).", "r²SCAN single point with band energies, 3 runs (58 atoms, 18 k-points): from 15 s (bands at 15 k-points) to 31 s (bands at 84 k-points) on 16 vCPUs (Intel Xeon), summing to 74 s.", "r²SCAN+SOC single point with band energies (58 atoms, 18 k-points, with a search for the band edges over many further k-points): 17 s on 16 vCPUs (AMD EPYC).", "Together these used 61 vCPU-minutes.", "Of these, the runs added for a study of the band edges with spin–orbit coupling (methods run: r²SCAN, r²SCAN+SOC) used 36 vCPU-minutes.", "A calculation may also rest on runs that weren't added for it."]}}